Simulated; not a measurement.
{"material": "amorphous SiO₂/largely crystalline HfO₂ with an oxide layer of Li, at 10.9×10¹⁴ cations/cm²", "family": "thinner and thicker dipole layers between amorphous silica and largely crystalline hafnia", "design": {"dopant": "Li", "codopant": null, "share": 50, "cations": 12}, "added_cations_1e14_per_cm2": {"Li": 10.88}, "method": "Learned potentials made this structure. NEP89 quenched the two films, and PET-MAD relaxed them, and then, with every mass set to 25 u, melted the middle of the stack at 5000 K, held it at 3200 K for 4.5 ps, cooled it to 1400 K in 9 ps and then to 100 K, and relaxed it. r²SCAN at 500 eV (PAW, Γ point, dipole correction) then relaxed it for up to 12 steps, towards 0.12 eV/Å. Atoms tagged 0 stayed where the potentials put them, and those tagged 2 moved as one body. The undoped stacks' and crystalline oxides' values were calculated beforehand in the DFT code, with the same PAW files. A threshold shift is the vacuum step of a blank, which is the same stack with a layer of HfO₂, less this stack's. The blank's layer has as many cations as this one. What HSE06 adds to the blank is taken from a blank with eight. No cell was tested for whether bonds still join the silica to the hafnia.", "check_against_measurements": "At this dose the method failed its check. With La, Al and Y, mean shifts from the blank were 0.37 V off, where predicting no shift gives 0.29, though the three came out in the measured order. From the stack with no layer, which wasn't the check's zero, they were 0.20 V off. The measured values were interpolated or scaled from other doses, and the other elements and quantities are unchecked at this one. No measured shift was compared for Li.", "limits": "There is no silicon channel, gate metal or fixed charge, and the layer was put at the interface by hand. The potentials have no explicit long-range electrostatics. PET-MAD's energies favour large dipoles more than r²SCAN's do, so it probably exaggerates differences between layers. The slab's free faces can set its gap. The melt's height is fixed by an assumed volume for each oxide, which the added thickness mostly repeats.", "note": "This is one small glass. Its step scatters from glass to glass by 0.6 to 1.2 V, depending on the layer, so only the mean of many is a prediction. A state's shares are as the DFT code divides it among the atoms, and another division would give other shares.", "zero_of_the_shifts": "The blank only adds HfO₂ to HfO₂, which should shift nothing, yet its vacuum step lies 0.41 ± 0.05 V from that of the stack with no layer, for an unknown cause. So the zero of these shifts is unsure by about that much, and those from the blank were mostly more negative than the measured ones.", "threshold_shift_of_all_cells_V": {"mean": -1.073, "standard_error": 0.085, "cells": 125, "mean_from_the_stack_with_no_layer": -0.671}, "r2SCAN": {"vacuum_step_hafnia_less_silica_eV": -1.321, "slab_gap_eV": 3.651, "highest_filled_state_shares": {"O": 0.94, "Si": 0.04, "Hf": 0.0, "Li": 0.02}, "lowest_empty_state_shares": {"O": 0.39, "Si": 0.0, "Hf": 0.61, "Li": 0.0}, "threshold_shift_V": -0.116, "largest_force_left_eV_per_angstrom": 0.106, "dopants": {"Li": {"effective_coordination_number": 2.95, "oxygen_bond_angstrom": 1.949, "share_of_its_oxygens_on_Si": 0.63, "share_of_its_oxygens_on_Hf": 0.52}}, "Si_O_Si_bridges": 42, "oxygens_on_one_Si": 12, "O_O_bonds": 0}, "structure_from_the_learned_potentials": {"cell_angstrom": [10.5, 10.5, 28.0], "elements": "O O O O Si O Si O O O O O Si O O Si Si Si O Si Si O O O Si O Si O O Si O O O Si O O O O O Si Si O O Si O O O O O Si Si O O O O O O Si Si O Si O O O Si Si O O Si O O Si O Hf Hf O O O O O O O O O O O O Hf O O Hf Hf O O O Hf Hf O O Hf O Hf Hf O Hf Hf Hf Hf O O Hf O Hf O O O O O O O O O O Hf O O O O Hf Hf Hf Hf O O O O Hf O Hf O O Hf O O O O Li Li Li Li Li Li O O Li O Li Li Li O Li Li", "tags": "010011110010000101000110111100010010000011101100100010111111000110101101212112222211122112221222111211121121112222121111211121222112122222212111111111111111111111", "positions_angstrom": [[7.958, 3.794, 7.848], [6.329, 8.706, 10.208], [5.118, 6.359, 5.548], [9.864, 5.05, 6.297], [2.857, 9.754, 9.732], [0.751, 2.851, 9.986], [3.498, 8.58, 12.458], [4.913, 9.374, 12.304], [9.252, 0.925, 7.999], [0.346, 1.408, 5.866], [4.759, 3.834, 12.111], [6.62, 9.999, 7.862], [1.799, 3.466, 8.81], [5.679, 4.941, 7.637], [5.818, 0.955, 5.689], [3.224, 8.733, 15.211], [1.825, 1.175, 6.544], [6.328, 8.826, 11.816], [1.164, 7.209, 6.755], [4.845, 2.131, 6.24], [5.746, 4.946, 6.004], [6.253, 3.538, 9.906], [7.351, 9.92, 12.432], [1.703, 10.051, 6.55], [4.198, 3.64, 13.689], [6.611, 7.326, 12.407], [7.737, 6.238, 11.872], [7.223, 4.723, 12.027], [5.318, 7.782, 7.878], [0.31, 5.913, 7.329], [3.46, 8.271, 6.203], [2.879, 4.54, 13.742], [8.858, 8.914, 9.028], [5.643, 9.071, 8.811], [2.518, 0.813, 10.029], [2.117, 8.838, 8.628], [7.311, 4.863, 5.539], [4.976, 3.59, 5.488], [1.847, 2.175, 7.832], [2.095, 8.552, 7.03], [9.308, 7.444, 9.632], [2.855, 9.408, 13.737], [8.13, 0.713, 10.364], [9.296, 1.217, 6.37], [8.989, 6.411, 12.881], [3.196, 3.721, 9.479], [4.357, 10.012, 9.129], [9.771, 6.56, 8.354], [8.072, 6.607, 10.328], [6.4, 3.652, 8.321], [5.002, 7.804, 6.278], [8.697, 2.614, 5.794], [10.341, 7.616, 10.858], [8.28, 0.032, 5.82], [0.095, 0.191, 10.127], [6.68, 2.074, 12.02], [5.391, 4.35, 14.61], [9.192, 0.014, 9.338], [7.82, 0.924, 11.945], [1.037, 6.147, 12.715], [6.719, 10.214, 6.225], [3.318, 1.574, 5.966], [5.481, 2.404, 7.75], [3.969, 2.093, 14.003], [1.081, 1.405, 10.67], [8.514, 4.124, 6.352], [1.206, 1.386, 12.246], [6.064, 8.851, 5.6], [6.222, 3.547, 11.521], [8.958, 1.36, 12.997], [1.253, 4.799, 8.061], [10.423, 7.262, 12.49], [6.256, 2.329, 20.689], [8.809, 9.24, 18.174], [7.72, 2.326, 22.081], [10.22, 0.554, 18.801], [3.676, 7.039, 12.729], [1.003, 5.829, 20.692], [1.003, 9.333, 20.688], [1.006, 2.332, 20.698], [8.978, 9.342, 20.491], [3.767, 7.583, 22.447], [7.518, 5.84, 16.469], [0.16, 0.607, 15.143], [2.12, 7.562, 15.499], [6.573, 4.074, 22.511], [3.73, 9.343, 20.492], [0.955, 0.6, 17.124], [2.453, 0.516, 18.515], [3.765, 4.081, 22.458], [5.143, 7.577, 20.982], [7.725, 5.826, 22.08], [7.864, 8.795, 16.382], [1.328, 7.582, 22.5], [8.981, 2.33, 20.499], [5.137, 0.579, 20.981], [6.284, 4.038, 16.378], [5.458, 9.462, 17.149], [7.78, 0.55, 18.143], [10.387, 0.582, 20.983], [4.917, 0.682, 18.939], [6.261, 7.569, 17.08], [3.828, 9.47, 18.334], [6.578, 7.577, 22.507], [3.746, 5.947, 18.398], [9.438, 2.166, 14.805], [7.725, 9.33, 22.077], [3.723, 2.252, 18.396], [10.04, 2.239, 16.923], [2.924, 9.931, 16.315], [2.475, 5.829, 22.077], [6.252, 9.328, 20.692], [2.474, 2.33, 22.086], [9.013, 4.081, 22.454], [2.054, 5.395, 17.446], [1.321, 0.579, 22.51], [2.151, 2.522, 16.998], [5.063, 5.82, 16.936], [0.054, 3.804, 14.901], [10.174, 4.103, 18.719], [9.012, 0.578, 22.456], [10.144, 7.443, 18.805], [4.463, 4.09, 18.896], [8.708, 5.749, 18.27], [6.57, 0.579, 22.506], [10.388, 8.589, 13.372], [3.763, 0.582, 22.454], [1.324, 4.083, 22.512], [10.39, 7.582, 20.979], [8.702, 2.255, 18.446], [1.002, 7.332, 17.209], [10.389, 4.078, 20.986], [7.632, 7.5, 18.582], [8.98, 5.832, 20.495], [9.017, 7.583, 22.448], [3.732, 5.827, 20.495], [2.474, 9.334, 22.076], [3.73, 2.334, 20.5], [5.137, 4.075, 20.986], [2.551, 7.791, 18.34], [6.254, 5.825, 20.695], [0.702, 4.011, 16.857], [4.98, 7.598, 18.836], [10.111, 5.855, 16.69], [2.69, 8.924, 11.1], [0.073, 9.184, 16.967], [1.082, 4.351, 13.362], [8.942, 5.84, 15.086], [9.899, 9.247, 15.055], [5.007, 6.504, 13.963], [2.875, 5.495, 11.894], [0.239, 10.458, 13.073], [7.738, 2.801, 15.64], [4.748, 8.121, 15.162], [3.78, 1.61, 15.666], [5.074, 2.398, 16.892], [2.756, 1.018, 13.17], [6.212, 9.538, 15.29], [6.088, 0.711, 17.515], [7.558, 3.93, 18.246], [2.351, 6.328, 13.997], [4.041, 2.131, 9.422]]}, "structure_after_r2SCAN": {"cell_angstrom": [10.5, 10.5, 28.0], "elements": "O O O O Si O Si O O O O O Si O O Si Si Si O Si Si O O O Si O Si O O Si O O O Si O O O O O Si Si O O Si O O O O O Si Si O O O O O O Si Si O Si O O O Si Si O O Si O O Si O Hf Hf O O O O O O O O O O O O Hf O O Hf Hf O O O Hf Hf O O Hf O Hf Hf O Hf Hf Hf Hf O O Hf O Hf O O O O O O O O O O Hf O O O O Hf Hf Hf Hf O O O O Hf O Hf O O Hf O O O O Li Li Li Li Li Li O O Li O Li Li Li O Li Li", "tags": "010011110010000101000110111100010010000011101100100010111111000110101101212112222211122112221222111211121121112222121111211121222112122222212111111111111111111111", "positions_angstrom": [[7.958, 3.794, 7.848], [6.338, 8.663, 10.185], [5.118, 6.359, 5.548], [9.864, 5.05, 6.297], [2.856, 9.753, 9.72], [0.758, 2.843, 9.986], [3.497, 8.448, 12.37], [4.904, 9.267, 12.27], [9.252, 0.925, 7.999], [0.346, 1.408, 5.866], [4.724, 3.742, 12.0], [6.62, 9.999, 7.862], [1.799, 3.466, 8.81], [5.679, 4.941, 7.637], [5.818, 0.955, 5.689], [3.221, 8.529, 15.089], [1.825, 1.175, 6.544], [6.331, 8.759, 11.79], [1.164, 7.209, 6.755], [4.845, 2.131, 6.24], [5.746, 4.946, 6.004], [6.278, 3.495, 9.892], [7.337, 9.868, 12.403], [1.703, 10.051, 6.55], [4.18, 3.488, 13.569], [6.636, 7.269, 12.387], [7.742, 6.176, 11.832], [7.198, 4.673, 12.01], [5.318, 7.782, 7.878], [0.31, 5.913, 7.329], [3.46, 8.271, 6.203], [2.864, 4.385, 13.641], [8.858, 8.914, 9.028], [5.643, 9.071, 8.811], [2.495, 0.803, 10.026], [2.117, 8.838, 8.628], [7.311, 4.863, 5.539], [4.976, 3.59, 5.488], [1.847, 2.175, 7.832], [2.095, 8.552, 7.03], [9.291, 7.436, 9.617], [2.836, 9.246, 13.649], [8.048, 0.676, 10.298], [9.296, 1.217, 6.37], [9.011, 6.298, 12.819], [3.189, 3.739, 9.487], [4.357, 10.012, 9.129], [9.771, 6.56, 8.354], [8.063, 6.569, 10.295], [6.4, 3.652, 8.321], [5.002, 7.804, 6.278], [8.697, 2.614, 5.794], [10.331, 7.589, 10.827], [8.28, 0.032, 5.82], [0.051, 0.199, 10.146], [6.661, 2.015, 12.008], [5.393, 4.179, 14.47], [9.169, 0.007, 9.325], [7.792, 0.863, 11.885], [1.043, 5.981, 12.555], [6.719, 10.214, 6.225], [3.318, 1.574, 5.966], [5.481, 2.404, 7.75], [3.98, 1.932, 13.843], [1.062, 1.393, 10.675], [8.514, 4.124, 6.352], [1.205, 1.355, 12.25], [6.064, 8.851, 5.6], [6.219, 3.485, 11.497], [8.993, 1.275, 12.858], [1.253, 4.799, 8.061], [10.451, 7.132, 12.422], [6.237, 2.115, 20.515], [8.809, 9.037, 18.004], [7.702, 2.112, 21.907], [10.209, 0.354, 18.641], [3.675, 6.896, 12.569], [0.984, 5.615, 20.518], [0.985, 9.119, 20.514], [0.987, 2.118, 20.524], [8.96, 9.128, 20.317], [3.748, 7.369, 22.273], [7.539, 5.642, 16.306], [0.163, 0.408, 15.005], [2.133, 7.346, 15.359], [6.554, 3.86, 22.337], [3.712, 9.129, 20.318], [0.959, 0.396, 16.984], [2.45, 0.307, 18.374], [3.747, 3.867, 22.284], [5.124, 7.363, 20.808], [7.707, 5.612, 21.906], [7.883, 8.593, 16.207], [1.31, 7.368, 22.326], [8.963, 2.116, 20.325], [5.118, 0.365, 20.807], [6.298, 3.833, 16.221], [5.479, 9.25, 17.002], [7.785, 0.354, 17.963], [10.368, 0.368, 20.809], [4.92, 0.475, 18.764], [6.267, 7.353, 16.922], [3.832, 9.261, 18.169], [6.56, 7.363, 22.333], [3.756, 5.733, 18.228], [9.488, 2.0, 14.67], [7.707, 9.117, 21.903], [3.735, 2.042, 18.22], [10.063, 2.048, 16.774], [2.936, 9.717, 16.198], [2.457, 5.615, 21.903], [6.234, 9.114, 20.518], [2.455, 2.116, 21.912], [8.994, 3.867, 22.28], [2.061, 5.187, 17.308], [1.303, 0.365, 22.336], [2.171, 2.313, 16.831], [5.077, 5.61, 16.776], [0.094, 3.628, 14.75], [10.175, 3.897, 18.563], [8.994, 0.364, 22.282], [10.146, 7.227, 18.645], [4.479, 3.876, 18.727], [8.716, 5.546, 18.101], [6.551, 0.365, 22.332], [10.443, 8.432, 13.339], [3.745, 0.368, 22.28], [1.306, 3.869, 22.338], [10.372, 7.368, 20.805], [8.701, 2.055, 18.271], [1.01, 7.121, 17.061], [10.371, 3.864, 20.812], [7.637, 7.3, 18.419], [8.961, 5.618, 20.321], [8.999, 7.369, 22.274], [3.714, 5.613, 20.321], [2.456, 9.12, 21.902], [3.712, 2.12, 20.326], [5.119, 3.861, 20.812], [2.562, 7.578, 18.183], [6.236, 5.611, 20.521], [0.723, 3.811, 16.704], [4.989, 7.38, 18.667], [10.127, 5.65, 16.531], [2.679, 8.896, 11.06], [0.08, 8.978, 16.827], [1.085, 4.166, 13.173], [8.971, 5.663, 14.929], [9.818, 9.067, 14.968], [5.002, 6.333, 13.812], [2.893, 5.32, 11.731], [0.301, 10.294, 13.025], [7.774, 2.623, 15.505], [4.745, 7.925, 15.023], [3.779, 1.444, 15.506], [5.098, 2.192, 16.724], [2.788, 0.843, 13.045], [6.21, 9.353, 15.168], [6.084, 0.503, 17.34], [7.562, 3.736, 18.094], [2.345, 6.154, 13.842], [4.053, 2.153, 9.466]]}, "run_times": ["melt and quench of 2 cells with the learned potential PET-MAD, 64 runs (162 atoms): 2,382 to 5,534 s each on 4 vCPUs (AMD EPYC, Intel Xeon).", "r²SCAN relaxation, 125 runs (162 atoms): 84 to 815 s each on 16 vCPUs (AMD EPYC, Intel Xeon).", "HSE06 single point, 4 runs (162 atoms): 413 to 590 s each on 16 vCPUs (AMD EPYC)."]}